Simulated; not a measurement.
{"formula": "Sr2ZnSbN", "space_group": "P2_1/m", "property": "infrared spectrum", "method": {"name": "r²SCAN+rVV10, from the harmonic vibrations at Γ and the Born charges, with the response to a field in r²SCAN", "program": "dft", "known_error": "In our tests of r²SCAN on 200 measured infrared and Raman lines of 41 crystals, half of the frequencies were within 1.6% and nine in ten within 7%, soft ones worst, but no intensity was compared with a measurement."}, "notes": ["By symmetry, the optical modes are 10Ag + 5Bg, seen in Raman spectra alone; and 4Au + 8Bu, seen in infrared spectra alone.", "Only a few kinds of bond are examined in naming a mode's motion, so it may also stretch others.", "The lines are at their harmonic, transverse frequencies. Stability away from Γ wasn't calculated. Intensities are areas, averaged over directions and for a mole of the formula as it's written. A relative one has the largest as 100, and is null where symmetry forbids the line. Brackets give the direction of the field that is absorbed. Only the main shares of the kinetic energy are given.", "The values leave out spin–orbit coupling.", "The remaining notes are on the crystal's structure and ground state.", "Without spin–orbit coupling, a narrow gap in r²SCAN+rVV10 of a compound of Sb, Te, Hg or Tl can be too wide as well as too narrow."], "structure": {"cell": {"a": 7.069, "b": 4.184, "c": 8.776, "beta": 108.42}, "sites": [["Sr", "2e", 0.1888, 0.25, 0.3687], ["Sr", "2e", 0.1959, 0.25, 0.9686], ["Zn", "2e", 0.5506, 0.25, 0.7585], ["Sb", "2e", 0.68, 0.25, 0.3011], ["N", "2e", 0.8327, 0.25, 0.8316]], "relaxed_in": "r²SCAN+rVV10", "starting_structure": "a calculated one from the Alexandria database"}, "values": {"infrared_active_lines": 12, "strongest_line_cm-1": 597, "its_intensity_km_per_mol": 1403, "total_intensity_km_per_mol": 3384, "highest_polar_longitudinal_frequency_cm-1": 657, "lines": [{"frequency_cm-1": 58, "symmetry": "Ag", "relative_intensity": null, "raman_active": true, "kinetic_energy": "Sr 42%, Zn 34%, Sb 22%"}, {"frequency_cm-1": 73, "symmetry": "Ag", "relative_intensity": null, "raman_active": true, "kinetic_energy": "Sb 74%, Sr 23%"}, {"frequency_cm-1": 76, "symmetry": "Bg", "relative_intensity": null, "raman_active": true, "kinetic_energy": "Sb 42%, Sr 30%, Zn 26%"}, {"frequency_cm-1": 91, "symmetry": "Bg", "relative_intensity": null, "raman_active": true, "kinetic_energy": "Sr 70%, Sb 24%"}, {"frequency_cm-1": 92, "symmetry": "Au (∥ b)", "relative_intensity": 0, "raman_active": false, "kinetic_energy": "Sr 99%"}, {"frequency_cm-1": 93, "symmetry": "Bu (⊥ b)", "relative_intensity": 0, "raman_active": false, "kinetic_energy": "Sr 41%, Zn 30%, Sb 28%"}, {"frequency_cm-1": 99, "symmetry": "Ag", "relative_intensity": null, "raman_active": true, "kinetic_energy": "Sb 47%, Zn 28%, Sr 24%"}, {"frequency_cm-1": 106, "symmetry": "Bu (⊥ b)", "relative_intensity": 6, "raman_active": false, "kinetic_energy": "Sr 59%, Sb 40%"}, {"frequency_cm-1": 108, "symmetry": "Au (∥ b)", "relative_intensity": 8, "raman_active": false, "kinetic_energy": "Sr 52%, Sb 38%"}, {"frequency_cm-1": 113, "symmetry": "Bg", "relative_intensity": null, "raman_active": true, "kinetic_energy": "Sr 95%"}, {"frequency_cm-1": 119, "symmetry": "Ag", "relative_intensity": null, "raman_active": true, "kinetic_energy": "Sr 80%"}, {"frequency_cm-1": 125, "symmetry": "Bu (⊥ b)", "relative_intensity": 12, "raman_active": false, "kinetic_energy": "Sb 53%, Sr 44%"}, {"frequency_cm-1": 130, "symmetry": "Bu (⊥ b)", "relative_intensity": 2, "raman_active": false, "kinetic_energy": "Sr 52%, Zn 46%"}, {"frequency_cm-1": 130, "symmetry": "Ag", "relative_intensity": null, "raman_active": true, "kinetic_energy": "Sr 49%, Zn 39%"}, {"frequency_cm-1": 141, "symmetry": "Ag", "relative_intensity": null, "raman_active": true, "kinetic_energy": "Sr 84%"}, {"frequency_cm-1": 165, "symmetry": "Bu (⊥ b)", "relative_intensity": 0, "raman_active": false, "kinetic_energy": "Sr 88%"}, {"frequency_cm-1": 169, "symmetry": "Ag", "relative_intensity": null, "raman_active": true, "kinetic_energy": "Sr 81%"}, {"frequency_cm-1": 193, "symmetry": "Au (∥ b)", "relative_intensity": 13, "raman_active": false, "kinetic_energy": "Zn 72%, Sb 28%", "motion": "shifts ZnN groups"}, {"frequency_cm-1": 196, "symmetry": "Bg", "relative_intensity": null, "raman_active": true, "kinetic_energy": "Zn 66%, Sb 29%", "motion": "shifts ZnN groups"}, {"frequency_cm-1": 212, "symmetry": "Ag", "relative_intensity": null, "raman_active": true, "kinetic_energy": "Zn 63%, Sr 17%", "motion": "shifts ZnN groups"}, {"frequency_cm-1": 226, "symmetry": "Bu (⊥ b)", "relative_intensity": 1, "raman_active": false, "kinetic_energy": "Zn 66%, Sr 17%", "motion": "shifts ZnN groups"}, {"frequency_cm-1": 232, "symmetry": "Au (∥ b)", "relative_intensity": 56, "raman_active": false, "kinetic_energy": "N 96%", "motion": "turns ZnN groups"}, {"frequency_cm-1": 243, "symmetry": "Bg", "relative_intensity": null, "raman_active": true, "kinetic_energy": "N 98%", "motion": "turns ZnN groups"}, {"frequency_cm-1": 280, "symmetry": "Bu (⊥ b)", "relative_intensity": 42, "raman_active": false, "kinetic_energy": "N 93%", "motion": "turns ZnN groups"}, {"frequency_cm-1": 286, "symmetry": "Ag", "relative_intensity": null, "raman_active": true, "kinetic_energy": "N 94%", "motion": "turns ZnN groups"}, {"frequency_cm-1": 597, "symmetry": "Bu (⊥ b)", "relative_intensity": 100, "raman_active": false, "kinetic_energy": "N 90%", "motion": "stretches Zn–N"}, {"frequency_cm-1": 617, "symmetry": "Ag", "relative_intensity": null, "raman_active": true, "kinetic_energy": "N 91%", "motion": "stretches Zn–N"}]}, "ground_state": {"method": "r²SCAN+rVV10", "program": "dft", "energy_above_hull_meV_per_atom": 0, "magnetic_order": "none"}, "notes_on_the_results": {"notes": ["The Born charges, as means over directions and each element's atoms, are 2.44 for Sr, 1.35 for Zn, −2.70 for Sb and −3.52 for N. A line's dipole needn't follow from the mean Born charges, since their principal values run from 0.14 to 2.26 for Zn, from −3.47 to −2.21 for Sb and from −4.42 to −2.78 for N."]}, "run_times": {"this_property": ["r²SCAN+rVV10 finite-difference Γ-point phonons with their ground state (10 atoms, 96 k-points): 80 s on 16 vCPUs (AMD EPYC).", "r²SCAN DFPT permittivity and Born charges with their ground state (10 atoms, 96 k-points, 260-point k-mesh for the density and further k-points of its own for the field's response): 94 s on 16 vCPUs (AMD EPYC).", "Together these used 46 vCPU-minutes."]}}